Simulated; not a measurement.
{"property": "core-level binding energies and their shifts (XPS)", "surface": "α-cristobalite SiO₂(101) with 4.9 single silanols per nm²", "species": "What this step leaves on the surface.", "step": "Co-reactant's ligand exchange, on α-cristobalite SiO₂(101) with 4.9 single silanols per nm²: first CoCp₂ binds at O–H and loses Cp as CpH; and in this step H₂S replaces the grafted group's Cp with SH, releasing CpH", "equation": "O–Co(C₅H₅)* + H₂S → O–Co(SH)* + CpH", "notation": "A star marks what is bound to the surface. The atoms before a grafted atom count the surface's hydrogens that its ligands have taken, and it may be bonded to more. Cp is cyclopentadienyl.", "molecules": ["CoCp₂, bis(cyclopentadienyl)cobalt", "H₂S, hydrogen sulfide", "CpH, cyclopentadiene"], "structure_from": "r²SCAN+rVV10 in our DFT code relaxed it, after a search with a learned potential. In that functional the step's energy is +0.24 eV, where a negative one is downhill. That doesn't show that the step occurs, and the product may have lower forms.", "series": ["Core levels after a step on α-cristobalite SiO₂(101) with 4.9 single silanols per nm²: first M(C₅H₅)₂ binds at O–H and loses Cp as CpH; and in this step H₂S replaces the grafted group's Cp with SH, releasing CpH, changing the central atom M", "Core levels after a step on α-cristobalite SiO₂(101) with 4.9 single silanols per nm²: first CoL₂ binds at O–H and loses L as HL; and in this step H₂S replaces the grafted group's L with SH, releasing HL, changing the ligand L", "Core levels after a step on α-cristobalite SiO₂(101) with 4.9 single silanols per nm²: first CoCp₂ binds at O–H and loses Cp as CpH; and in this step HY replaces the grafted group's Cp with Y, releasing CpH, changing the molecule HY"], "slab": "The slab was cut from the bulk crystal, with two sheets of tetrahedra. Its lowest layers are held at the bulk's places, and their cut bonds are capped with H. Its top was annealed with the learned potential PET-MAD-S 1.6, and r²SCAN+rVV10 then chose among several forms. Here its cell has 64 O, 32 Si, 16 H, Co and S in all, on 1.63 nm², which makes 0.61 of the added species per nm².", "definition": "A binding energy is the energy that takes one electron out of that atom's core shell, with the other electrons relaxed and the nuclei held, as in the main line of an X-ray photoelectron spectrum (XPS). It counts from the clean face's vacuum level, with the substrate's own lines held where they are on the clean face, as spectra are aligned in practice. A measured spectrum counts from the sample's Fermi level, and so lies several eV lower, so it's the distances between the lines here, the substrate's included, that compare with one. A shift is this line less the other, so that a positive one is a higher binding energy. Its initial-state part is the change in the depth of the shell's Kohn–Sham level without a hole, and its final-state part is the rest, which is negative where the hole is better screened. Satellites, multiplets and vibrations are left out.", "method": "Plane-wave PAW DFT in VASP 6.6.1, in r²SCAN, HSE06 and PBEsol, all on that one structure, with a cutoff of 450 eV, real-space projectors, Gaussian smearing of 0.05 eV, the Γ point, and the Coulomb kernel cut off across the vacuum. The PAW files are O, Si_GW, H, Co and S_GW. Each energy is the difference of two self-consistent total energies, with and without the hole (ΔSCF). The hole is spherical and has no spin, and the rest of the core is frozen. The runs are spin-polarised, with the total moment held at 3 μB. The electron leaves the slab. Our own classical correction turns the thin slab, with a hole in every cell, into a thick solid with one hole. It treats the hole as a charge in a layered dielectric (after Komsa and Pasquarello, Phys. Rev. Lett. 110, 095505, 2013), whose permittivity is the slab's own answer to a field in r²SCAN. With a hole the bands' fillings are held, with few or no empty bands, so VASP's warnings of too few bands and of their order are expected. The energy is minimised until a step gains under 3 meV, or for at most 21 steps (twice, if those still gain over 30), in PBEsol from the ground state's orbitals, and then in each other functional from the last one's. That aims at the state which grows out of the ground state, though where the hole pulls an empty level down, electrons can drift into it. Charges are Bader's, from critic2, and count the hole's own. They're only a rough guide to a shift, since a hole makes its atom's basin swell, and the border between two atoms of one element moves easily. So a species' gain of Bader electrons overstates what the hole draws from the slab, most of all where its atom is bonded to the surface. A bond here is a distance within about 0.4 Å of the sum of two covalent radii.", "scale": "The calculation gives only differences, so each functional is made to match one measured line of each element, which no shift depends on: Co 2p3/2 at 778.06 eV from the Fermi level in CoTe₂ (as given by Shelke et al., 2025), with HSE06 made to match r²SCAN on CoCp(CO)2 gas instead; S 2p3/2 at 170.2 eV in H2S gas (as given by Jolly, 1980); O 1s at 539.9 eV in H2O gas (as given by Ozaki et al., 2016); Si 2p3/2 at 107.1 eV in SiH4 gas (our estimate from the 107.3 eV that Ozaki et al., 2016 give for Si 2p, which we take for the doublet's centre). ", "known_errors": "Our lab check was on OH, water and small molecules on oxides, half of them on TiO₂. r²SCAN missed 14 measured shifts between two lines of one element in one sample by 0.30 eV on average, or 11% of their mean size (HSE06 by 0.31 eV and PBEsol by 0.29 eV), and by 1.1 at most, and had the right sign in 14 of the 14 of 0.2 eV or more. It missed 4 distances between lines of unlike elements by 0.34 eV on average, or 0.16% (HSE06 by 0.26 eV and PBEsol by 0.53 eV), and by 0.5 at most. That met our own marks. It had no case like this one, with such a species on this sort of substrate, so these values' errors may be larger. A transition metal's own line in a compound is less sure: r²SCAN missed 6 measured shifts of Ti, Cr, Fe and Co between gases by 0.45 eV on average, or 18% (HSE06 by 0.30 eV). The scale of Co is set in a metallic crystal, and carries over to other materials less well. On such scales r²SCAN's binding energies of gases were off from measurements by -0.1 to +0.1 eV for Sn, -1.2 to -0.3 eV for Ti, -1.1 to -0.3 eV for Cr, +0.3 to +0.4 eV for Fe and +0.2 to +0.9 eV for Co (at most 0.3%), and no other element was tested. A distance between such a line and another element's has that error too, and shifts between like compounds should be surer. On the molecules by which we chose the PAW files, r²SCAN's shifts differed on average from those of all-electron PySCF, whose whole core relaxes, by 0.04 eV for Co (5%; 2 molecules; 0.17 eV in the final-state part alone), 0.29 eV for S (6%; 6 molecules; 0.05 eV in the final-state part alone), 0.03 eV for O (2%; 8 molecules; 0.05 eV in the final-state part alone) and 0.18 eV for Si (7%; 6 molecules; 0.11 eV in the final-state part alone). In tests on a few insulators and semiconductors, a line moved by 0.03 eV on average and 0.16 at most with the holes twice as far apart, at the same coverage (21 holes, in PBEsol); by 0.03 eV on average and 0.10 at most with a thicker slab (9 holes, in PBEsol); by 0.01 eV on average and 0.08 at most with a finer k-mesh (15 holes, in PBEsol); by 0.03 eV on average and 0.13 at most with a cutoff of 600 eV and exact projectors (9 holes, in r²SCAN). Between our thin slabs of one compound, the distance of the substrate's own lines from each other varies by up to about 0.4 eV (0.7 in SrTiO₃). No shift of a surface species from a free molecule was checked against measurements, and such a one also has the error of the face's vacuum level. The lines are for this coverage, and include the field of the species in the other cells. In three PBEsol tests outside metals, a quarter of the coverage moved a line by 0.14 to 0.37 eV, or 14 to 27% of the species' change to the vacuum level. A line also depends on its structure: bonds 0.02 Å shorter moved one molecule's Hf 4f by 0.22 eV.", "substrate": {"about": "Its own lines are of a hole on one atom near the clean slab's middle, which is only 4 Å under its outermost atoms, moved by their initial-state shifts to the mean of that element's atoms there.", "binding_energy_eV": {"Si 2p3/2": {"r²SCAN": 108.64, "HSE06": 108.69, "PBEsol": 108.4}, "O 1s": {"r²SCAN": 537.97, "HSE06": 537.95, "PBEsol": 537.94}}, "electronic_permittivity_in_the_slab's_middle_in_r²SCAN": 2.2, "change_of_the_vacuum_level_from_the_clean_face's_in_r²SCAN_eV": 0.03}, "lines": [{"line": "Co 2p3/2", "atom": "Co1", "which_is": "Co in CoHS, bonded to S, and to 2 O of the surface", "atoms_like_it_with_itself": 1, "bond_lengths_ang": {"S": [2.19], "surface O": [1.83, 2.08]}, "height_over_the_clean_face's_outermost_heavy_atom_ang": 0.5, "doubt": "Its energy was slow to settle, probably as electrons drifted into a level that the hole pulls down. So every functional's value may include some or all of that transfer, and a measured line may be split, or lie higher. The atom has a moment, so its measured line is split by the hole's spin, and this is only about the mean of those parts. The functionals differ by over 1 eV, which is far more than usual.", "binding_energy_eV": {"r²SCAN": 787.1, "HSE06": 787.96, "PBEsol": 786.32}, "shifts": [{"from": "free CoCp(CO)2's Co bonded to 7 C", "eV": {"r²SCAN": 0.63, "HSE06": 1.48, "PBEsol": -0.11}, "initial-state_part_in_r²SCAN_eV": 0.39, "final-state_part_in_r²SCAN_eV": 0.24}], "in_r²SCAN": {"bader_charge_without_and_with_the_hole_e": [1.12, 1.03], "species'_gain_of_bader_electrons_with_the_hole": 0.57, "moment_without_and_with_the_hole_muB": [2.57, 1.5], "correction_for_the_hole's_images_already_included_eV": 2.11}}, {"line": "S 2p3/2", "atom": "S2", "which_is": "S in CoHS, bonded to H and Co", "atoms_like_it_with_itself": 1, "bond_lengths_ang": {"H": [1.35], "Co": [2.19]}, "hydrogen_bonds": ["accepted from O, 2.17 Å from the H"], "height_over_the_clean_face's_outermost_heavy_atom_ang": 1.8, "binding_energy_eV": {"r²SCAN": 167.87, "HSE06": 167.89, "PBEsol": 167.93}, "shifts": [{"from": "free H2S's S bonded to 2 H", "eV": {"r²SCAN": -2.33, "HSE06": -2.31, "PBEsol": -2.27}, "initial-state_part_in_r²SCAN_eV": -0.47, "final-state_part_in_r²SCAN_eV": -1.86}], "in_r²SCAN": {"bader_charge_without_and_with_the_hole_e": [-0.41, -0.25], "species'_gain_of_bader_electrons_with_the_hole": 0.27, "correction_for_the_hole's_images_already_included_eV": 2.2}}, {"line": "O 1s", "atom": "O3", "which_is": "surface O bonded to H and Si, and to Co of the species", "atoms_like_it_with_itself": 1, "bond_lengths_ang": {"H": [0.97], "Si": [1.66], "species Co": [2.08]}, "hydrogen_bonds": ["donated to O, 2.20 Å from the H"], "height_over_the_clean_face's_outermost_heavy_atom_ang": -0.1, "binding_energy_eV": {"r²SCAN": 539.37, "HSE06": 539.45, "PBEsol": 539.23}, "shifts": [{"from": "the substrate's own line", "eV": {"r²SCAN": 1.4, "HSE06": 1.5, "PBEsol": 1.29}, "initial-state_part_in_r²SCAN_eV": 1.25, "final-state_part_in_r²SCAN_eV": 0.15}], "in_r²SCAN": {"bader_charge_without_and_with_the_hole_e": [-1.46, -0.9], "correction_for_the_hole's_images_already_included_eV": 2.03}}, {"line": "O 1s", "atom": "O4", "which_is": "surface O bonded to Si, and to Co of the species", "atoms_like_it_with_itself": 1, "bond_lengths_ang": {"Si": [1.59], "species Co": [1.83]}, "height_over_the_clean_face's_outermost_heavy_atom_ang": -0.3, "binding_energy_eV": {"r²SCAN": 536.09, "HSE06": 536.08, "PBEsol": 536.14}, "shifts": [{"from": "the substrate's own line", "eV": {"r²SCAN": -1.88, "HSE06": -1.87, "PBEsol": -1.8}, "initial-state_part_in_r²SCAN_eV": -1.21, "final-state_part_in_r²SCAN_eV": -0.67}], "in_r²SCAN": {"bader_charge_without_and_with_the_hole_e": [-1.44, -0.83], "correction_for_the_hole's_images_already_included_eV": 2.03}}], "agreement_of_the_functionals": {"shifts_whose_sign_they_agree_on": 3, "shifts_whose_sign_they_disagree_on": 1, "their_mean_span": "0.48 eV, or 31% of the shifts' mean size"}, "clean_face's_top_atoms'_binding_energies_in_r²SCAN_eV": ["O bonded to H and Si, 0.3 Å deep: 538.52", "O bonded to 2 Si, 1.3 Å deep: 538.13", "O bonded to 2 Si, 1.9 Å deep: 538.04", "O bonded to 2 Si, 2.9 Å deep: 537.98"], "structure": {"about": "In Å, with z along the outward normal. The atoms with lines are numbered, and the rest of the species and the slab's nearest atoms follow.", "cell_ang": [[12.857, 0.0, 0.0], [-2.052, 12.692, 0.0], [0.0, 0.0, 22.0]], "atoms": ["Co1 0.00 0.00 0.00", "S2 0.36 1.71 1.31", "O3 1.87 -0.70 -0.58", "O4 -1.39 -0.91 -0.77", "H -0.29 1.24 2.39", "H 2.05 -1.66 -0.57", "Si -1.68 -1.48 -2.23", "Si 2.17 0.12 -2.00", "H -1.32 2.49 0.18", "O 0.78 0.93 -2.21", "O -0.83 -2.84 -2.48", "O 2.37 -0.97 -3.16", "O -1.22 -0.39 -3.37", "O 3.40 1.14 -1.85", "O -3.22 -1.90 -2.51", "O -2.01 2.79 -0.44", "O 2.29 -3.83 -0.89", "Si -0.39 0.99 -3.37", "O 4.51 -2.17 -2.27", "H 3.18 -3.92 -0.51", "Si 3.39 -2.20 -3.44"]}, "run_times": ["the ground state of a slab in VASP, in PBEsol and then r²SCAN and then HSE06, with its answer to a field (114 atoms): 2,652 s on 16 vCPUs (AMD EPYC).", "a core hole of a slab in VASP, in PBEsol and then r²SCAN and then HSE06, 4 runs (114 atoms): 1,767 to 2,378 s each on 16 vCPUs (AMD EPYC)."]}